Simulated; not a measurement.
{"material": "amorphous Ta₀.₆Al₀.₄O₂.₁ on 4H-SiC", "family": "amorphous insulators on GaN and silicon carbide", "design": {"channel": "4H-SiC", "host": "Ta", "guest": "Al", "share": 0.4, "nitrogen": 0}, "what": "band alignment of amorphous Ta₀.₆Al₀.₄O₂.₁ on 4H-SiC(0001)", "method": "The line-up is the mean of 10 stacks in r²SCAN, and the insulator's edges are the median of 6 vibrating cells in dielectric-dependent PBE0. All were quenched with the learned potential PET-MAD. The channel's edges are HSE06's, with spin–orbit coupling. The code is our DFT code, but for the channel's lattice and spin–orbit shift and the permittivity, which are VASP's. The interfaces are abrupt, with no interlayer. A stack has a gap if r²SCAN gives it over 0.3 eV at its one k-point. The others are averaged in, and the barriers are unsound if they are the majority. The optical permittivity is from r²SCAN in VASP.", "check_against_measurements": {"summary": "Barriers for holes were compared with 18 photoemission values from three groups, mostly of simple oxides on GaN. A change of insulator within one group's values was 0.63 eV off, against 1.03 eV for predicting no change, but among the metal oxides alone it was hardly better than predicting no change. Barriers for electrons failed the same check (1.6 eV off, no better than no change), and oxynitrides, the interface's own dipole and the other properties are unchecked.", "properties": {"barrier for holes": {"bar": "missed, with an error in a change of 0.63 eV, where 0.5 was allowed and predicting no change gives 1.03", "least_change_taken_as_resolved": "0.65 eV"}}, "failed": {"barrier for electrons": "an error in a change of 1.63 eV, against a bar of 0.50 and 1.60 for predicting no change"}}, "caveats": ["The hybrid's gaps of these glasses can miss those of real films by about 2 eV either way. Silica's is 9.9 eV against a measured 8.9 (Afanas'ev and Stesmans, 2000), and MgO's barriers on GaN are 2.3 eV for holes and 0.1 for electrons, against a measured 1.2 and 2.8 (Supardan and colleagues, 2019)."], "caution": "Some of these results are doubtful; see the notes after them.", "percent_of_stacks_with_a_gap": 100.0, "channel_gap_ev": 3.137, "values": {"electron_barrier_ev": 0.758, "hole_barrier_ev": 2.472, "insulator_gap_ev": 6.367, "density_g_cm3": 5.587, "optical_permittivity": 3.299}, "standard_errors_of_sampling": {"electron_barrier_ev": 0.115, "hole_barrier_ev": 0.095, "insulator_gap_ev": 0.1, "density_g_cm3": 0.098, "optical_permittivity": 0.056}, "definitions": "The barrier for holes is the channel's valence edge less the insulator's, and that for electrons is the insulator's conduction edge less the channel's. By our own rule, the glass's valence edge passes over one filled level for every 20 anions, which in oxides usually puts it 0.2 to 0.7 eV under the highest, and with nitrogen can put it further. Its conduction edge passes over up to as many empty levels that are spread over fewer than ten atoms.", "notes_on_the_results": {"known_limit": "Against 12 measured cases on GaN and SiC, ten of this method's conduction edges were within about 0.8 eV, as often high as low. MgO's was about 3 eV too low, and that of an oxide of Al and Ti 1.5 eV too high. So a change in the barrier for electrons between insulators was no better than predicting none. "}, "run_times": ["r²SCAN and HSE06 on the channel's crystal in our DFT code (8 atoms): 8 s on 16 vCPUs (Intel Xeon).", "melt, quench and vibrations of the glass with PET-MAD, 6 runs (105 atoms): 1,544 to 1,998 s each on 4 vCPUs (AMD EPYC, Intel Xeon).", "r²SCAN relaxation of the glass in our DFT code, 6 runs (105 atoms): 143 to 488 s each on 16 vCPUs (AMD EPYC).", "levels of the glass in our DFT code, once with HSE06 and twice with dielectric-dependent PBE0, 6 runs (105 atoms): 181 to 343 s each on 16 vCPUs (AMD EPYC).", "melt and quench of the insulator on the channel with PET-MAD, 10 runs (273 atoms): 668 to 1,260 s each on 16 vCPUs (AMD EPYC, Intel Xeon).", "r²SCAN relaxation of the stack in our DFT code, 10 runs (369 atoms): 158 to 408 s each on 16 vCPUs (AMD EPYC, Intel Xeon)."]}